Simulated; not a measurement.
{"material": "AlN with Sb on 8.33% of the cation sites, stress-free", "wanted": "its permittivity, stiffness and piezoelectric constants", "series": ["AlN with 4 X on cation sites, in a cell of 48 formula units, stress-free: the element X changes", "AlN with n Sb on cation sites, in a cell of 48 formula units, stress-free: the number n changes"], "method": "Plane-wave PAW DFT in our DFT code, at 0 K, in a neutral periodic cell of 48 formula units, Al44Sb4N48, with a smooth cutoff centred at 570 eV (510 in HSE06). Structures were searched with the learned potential PET-MAD, and relaxed on the forces of r²SCAN+rVV10. The cations are in one fixed quasi-random arrangement. The cell's a and c are relaxed, and it keeps its hexagonal shape. Values in r²SCAN, PBEsol, LDA and HSE06 are each relaxed again in that functional, on its own lattice. Gaps are between the last filled and the first empty level on four k-points that include Γ, after a search for lower electronic states. Optical permittivities and Born charges are by perturbation theory, on k-points that our DFT code refines. The ions' harmonic response, the stiffness and the Berry phases are by finite differences on the k-point (¼, ¼, ¼), and in HSE06 on those four points.", "definitions": "Permittivities are relative and at fixed strain, stiffnesses are at fixed field, and piezoelectric constants are the proper ones. All are those of one domain, with no part from moving walls, hopping defects or a change of phase. Axis 3 is c, from a cation to the anion that it bonds along c, and the tensors are averaged about it. d33f = e33/C33 and e31f = e31 − e33·C13/C33 are a clamped film's, kt² = e33²/(e33² + ε₀·ε33·C33), and the sound speed is the longitudinal one at open circuit. The effective polar frequency is that at which one vibration with all the Born charges' strength would give the ions' part of the permittivity. The shifts are means along axis 3, for a field or a strain along it, and linearity is tested only there. Coordinations are Hoppe's effective ones.", "known_errors": ["Mean errors of r²SCAN+rVV10 against measurements at room temperature, with marks that were set beforehand: undoped wurtzites' stiffness, 5% on 15 values (mark 10%); undoped wurtzites' piezoelectric constants, 17% on 6 values (mark 20%); undoped wurtzites' static permittivity, 8% on 5 values (mark 15%); AlScN's stiffness, 5% on 14 values (mark 10%) and 8% on 6 changes with doping (mark 50%); AlScN's piezoelectric constants e, 10% on 11 values (mark 20%) and 22% on 2 changes with doping (mark 50%); AlScN's piezoelectric constants d, 13% on 7 values (mark 30%); d33 in wurtzite alloys other than AlScN, 57% on 4 values (mark 30%), which misses; their gain in d33, 37% on 6 changes with doping (mark 50%); AlN alloys' coupling, 36% on 7 values (mark 30%) and 65% on 2 changes with doping (mark 50%), which misses; AlN alloys' sound speed, 6% on 5 values (mark 7%) and 20% on 3 changes with doping (mark 50%); AlN alloys' static permittivity, 19% on 8 values (mark 20%); wurtzites' optical permittivity, 12% on 11 values (mark 10%) and 37% on 5 changes with doping (mark 50%), which misses.", "For AlN and its alloys alone, the sizes were off by these amounts: static permittivity −35 to +15% (9 values); constants e −13 to +24% (14 values); constants d −22 to +28% (9 values); coupling −4 to +94% (7 values); stiffness −16 to +14% (19 values); optical permittivity −6 to −3% (3 values).", "Most alloys' measured values are films' or resonators', and laboratories differ by up to about half, so that error may not all be the method's. Strained films, GaN's piezoelectric constants and hosts other than AlN, GaN and ZnO weren't checked against measurements.", "Against denser k-meshes, in three alloys, the semilocal permittivities, stiffnesses and e33 moved by 0.2% at most, and the shears' e by under 2%.", "In 8 polar cells VASP, along our DFT code's patterns of shifts, differed on average by 12.6% in the ions' part of ε33, 1.2% in e33 and 0.3% in C33.", "In 12 nitride alloys, the standard deviation between two or three quasi-random arrangements was 0 to 8% in e33, 1 to 12% in d33f and 0 to 5% in ε33."], "phases": {"wurtzite": {"static_permittivity_33": {"r²SCAN+rVV10": 12.22, "r²SCAN": 12.24, "PBEsol": 13.56, "LDA": 13.17, "HSE06": 11.85}, "static_permittivity_11": {"r²SCAN+rVV10": 10.03, "r²SCAN": 10.1, "PBEsol": 11.04, "LDA": 10.88, "HSE06": 10.36}, "optical_permittivity_33": {"r²SCAN+rVV10": 5.15, "r²SCAN": 5.12, "PBEsol": 5.72, "LDA": 5.59, "HSE06": 4.95}, "optical_permittivity_11": {"r²SCAN+rVV10": 4.99, "r²SCAN": 4.97, "PBEsol": 5.49, "LDA": 5.38, "HSE06": 4.85}, "e33_C_per_m2": {"r²SCAN+rVV10": 0.81, "r²SCAN": 0.74, "PBEsol": 0.9, "LDA": 0.97, "HSE06": 0.84}, "e31_C_per_m2": {"r²SCAN+rVV10": -0.51, "r²SCAN": -0.49, "PBEsol": -0.49, "LDA": -0.52, "HSE06": -0.54}, "e15_C_per_m2": {"r²SCAN+rVV10": -0.11, "r²SCAN": -0.09, "PBEsol": -0.12, "LDA": -0.13, "HSE06": -0.08}, "d33_pm_per_V": {"r²SCAN+rVV10": 3.3, "r²SCAN": 3.0, "PBEsol": 4.0, "LDA": 4.0, "HSE06": 3.4}, "d31_pm_per_V": {"r²SCAN+rVV10": -1.7, "r²SCAN": -1.6, "PBEsol": -1.9, "LDA": -1.9, "HSE06": -1.8}, "d15_pm_per_V": {"r²SCAN+rVV10": -1.2, "r²SCAN": -0.9, "PBEsol": -1.4, "LDA": -1.5, "HSE06": -0.9}, "d33f_pm_per_V": {"r²SCAN+rVV10": 2.32, "r²SCAN": 2.13, "PBEsol": 2.78, "LDA": 2.84, "HSE06": 2.4}, "e31f_C_per_m2": {"r²SCAN+rVV10": -0.74, "r²SCAN": -0.7, "PBEsol": -0.77, "LDA": -0.81, "HSE06": -0.78}, "thickness_coupling_kt2_percent": {"r²SCAN+rVV10": 1.7, "r²SCAN": 1.4, "PBEsol": 2.1, "LDA": 2.3, "HSE06": 1.9}, "C33_GPa": {"r²SCAN+rVV10": 351, "r²SCAN": 348, "PBEsol": 325, "LDA": 341, "HSE06": 348}, "C11_GPa": {"r²SCAN+rVV10": 354, "r²SCAN": 353, "PBEsol": 328, "LDA": 344, "HSE06": 354}, "C12_GPa": {"r²SCAN+rVV10": 137, "r²SCAN": 135, "PBEsol": 132, "LDA": 140, "HSE06": 138}, "C13_GPa": {"r²SCAN+rVV10": 99, "r²SCAN": 97, "PBEsol": 100, "LDA": 105, "HSE06": 100}, "C44_GPa": {"r²SCAN+rVV10": 94, "r²SCAN": 95, "PBEsol": 85, "LDA": 89, "HSE06": 94}, "sound_speed_along_c_km_per_s": {"r²SCAN+rVV10": 9.78, "r²SCAN": 9.74, "PBEsol": 9.46, "LDA": 9.59, "HSE06": 9.75}, "gap_eV": {"r²SCAN+rVV10": 1.43, "r²SCAN": 1.45, "PBEsol": 1.22, "LDA": 1.23, "HSE06": 1.9}, "lattice_constants_A": {"r²SCAN+rVV10": [3.141, 5.092], "r²SCAN": [3.145, 5.099], "PBEsol": [3.151, 5.095], "LDA": [3.126, 5.056], "HSE06": [3.141, 5.087]}, "what_explains_them_in_r²SCAN+rVV10": {"c_over_a": 1.621, "mean_u": 0.3892, "least_and_most_buckling_of_a_column_A": [0.08, 0.65], "volume_per_cation_site_A3": 21.75, "density_g_per_cm3": 3.731, "by_element": {"Al": {"coordination": 4.0, "bond_A": 1.903, "bader_charge_e": 2.5, "born_charge_11_33_e": [2.62, 2.77], "shift_against_N_pm_per_MV_per_cm": 0.27, "shift_against_N_pm_per_percent_of_strain": 0.71}, "Sb": {"coordination": 3.2, "bond_A": 2.114, "bader_charge_e": 1.48, "born_charge_11_33_e": [2.51, 3.12], "shift_against_N_pm_per_MV_per_cm": 0.36, "shift_against_N_pm_per_percent_of_strain": 0.4}, "N": {"coordination": 3.9, "bond_A": 1.911, "bader_charge_e": -2.41, "born_charge_11_33_e": [-2.61, -2.8]}}, "largest_shear_stress_that_the_held_shape_leaves_GPa": 0.7, "effective_polar_frequency_11_33_per_cm": [580, 522], "ions'_part_of_the_permittivity_33": {"linear": 7.07, "between fields of ±1 MV/cm": 7.05}, "with_the_ions_clamped": {"e33_C_per_m2": -0.52, "C33_GPa": 423}, "ions'_part_of_e33_C_per_m2": {"linear": 1.33, "between strains of ±0.5%": 1.33}}}}, "changes": {"from": "AlN, stress-free", "the wurtzite phase's static permittivity along c": {"r²SCAN+rVV10": 3.07, "r²SCAN": 3.07, "PBEsol": 3.77, "LDA": 3.64, "HSE06": 2.7, "methods_agree_on_the_sign": "yes"}, "the wurtzite phase's e33, in C/m²": {"r²SCAN+rVV10": -0.7, "r²SCAN": -0.72, "PBEsol": -0.69, "LDA": -0.67, "HSE06": -0.69, "methods_agree_on_the_sign": "yes"}, "the wurtzite phase's d33 with its plane clamped, in pm/V": {"r²SCAN+rVV10": -1.6, "r²SCAN": -1.68, "PBEsol": -1.7, "LDA": -1.59, "HSE06": -1.62, "methods_agree_on_the_sign": "yes"}, "the wurtzite phase's thickness coupling kt², in %": {"r²SCAN+rVV10": -5.1, "r²SCAN": -5.0, "PBEsol": -5.5, "LDA": -5.6, "HSE06": -5.2, "methods_agree_on_the_sign": "yes"}, "the wurtzite phase's C33, in GPa": {"r²SCAN+rVV10": -33, "r²SCAN": -36, "PBEsol": -29, "LDA": -30, "HSE06": -33, "methods_agree_on_the_sign": "yes"}}, "r²SCAN+rVV10_structure_of_the_wurtzite_phase": {"cell_A": [[9.424, 0.0, 0.0], [0.0, 10.881, 0.0], [0.0, 0.0, 10.184]], "fractional_positions": {"Al": "0.9950 0.0013 0.0051; 0.1618 0.2470 0.0060; 0.0004 0.1667 0.2525; 0.1647 0.4160 0.2367; 0.9983 0.0000 0.5007; 0.1645 0.2512 0.4984; 0.0029 0.1654 0.7504; 0.1530 0.4155 0.7695; 0.9930 0.4996 0.0058; 0.1599 0.7514 0.0099; 0.0014 0.6670 0.2526; 0.1664 0.9180 0.2395; 0.9966 0.4994 0.4996; 0.1652 0.7517 0.4992; 0.0069 0.6634 0.7534; 0.1586 0.9148 0.7665; 0.3319 0.9981 0.9757; 0.5034 0.2475 0.0021; 0.3331 0.1659 0.2356; 0.4988 0.4136 0.2355; 0.5052 0.2467 0.4936; 0.3312 0.1629 0.7640; 0.3233 0.5057 0.9783; 0.5076 0.7520 0.9957; 0.3331 0.6683 0.2362; 0.5020 0.9192 0.2371; 0.4999 0.7549 0.5146; 0.3239 0.6840 0.7729; 0.5034 0.9179 0.7677; 0.6729 0.0016 0.0038; 0.8347 0.2490 0.9998; 0.6698 0.1659 0.2495; 0.8333 0.4128 0.2489; 0.6728 0.9975 0.5001; 0.8339 0.2489 0.5008; 0.6713 0.1568 0.7499; 0.8397 0.4103 0.7536; 0.6698 0.4994 0.9845; 0.8353 0.7505 0.9857; 0.8367 0.9188 0.2509; 0.6727 0.4997 0.5096; 0.8392 0.7519 0.5170; 0.6697 0.6709 0.7273; 0.8387 0.9179 0.7538", "Sb": "0.3366 0.0024 0.5067; 0.4829 0.4153 0.7387; 0.3310 0.5041 0.5080; 0.6739 0.6614 0.2567", "N": "0.9984 0.0032 0.1922; 0.1635 0.2474 0.1907; 0.0002 0.1658 0.4419; 0.1544 0.4114 0.4251; 0.0035 0.0014 0.6890; 0.1707 0.2524 0.6905; 0.9990 0.1643 0.9389; 0.1494 0.4091 0.9574; 0.9942 0.5024 0.1929; 0.1630 0.7495 0.1944; 0.9987 0.6664 0.4423; 0.1573 0.9146 0.4280; 0.9994 0.4972 0.6881; 0.1653 0.7553 0.6885; 0.0027 0.6623 0.9406; 0.1514 0.9128 0.9541; 0.3337 0.9988 0.1844; 0.5040 0.2465 0.1877; 0.3334 0.1796 0.4233; 0.5140 0.4153 0.4238; 0.3287 0.9952 0.7743; 0.5009 0.2149 0.6803; 0.3327 0.1765 0.9507; 0.5024 0.4124 0.9439; 0.3328 0.5002 0.1836; 0.5013 0.7522 0.1809; 0.3390 0.6843 0.4248; 0.5145 0.9112 0.4261; 0.3026 0.5195 0.7879; 0.4872 0.7570 0.7025; 0.3320 0.6853 0.9602; 0.5136 0.9172 0.9529; 0.6723 0.0012 0.1911; 0.8354 0.2485 0.1898; 0.6708 0.1637 0.4380; 0.8316 0.4159 0.4390; 0.6702 0.9916 0.6891; 0.8350 0.2457 0.6893; 0.6691 0.1657 0.9387; 0.8353 0.4129 0.9387; 0.6686 0.4875 0.1698; 0.8452 0.7567 0.1756; 0.6672 0.6694 0.5249; 0.8362 0.9129 0.4404; 0.6807 0.4943 0.6995; 0.8487 0.7548 0.7031; 0.6686 0.6659 0.9312; 0.8342 0.9195 0.9398"}}, "run_times": ["one phase's search with PET-MAD, and its r²SCAN+rVV10 relaxations in our DFT code, 2 runs (96 atoms): 277 to 281 s each on 8 vCPUs (AMD EPYC, Intel Xeon).", "r²SCAN+rVV10 relaxations and responses to fields and strains, for 1 phase, in our DFT code (96 atoms): 1,222 s on 16 vCPUs (Intel Xeon 6975P-C).", "the phases relaxed again in r²SCAN, in our DFT code, with steps from PET-MAD (96 atoms): 101 s on 8 vCPUs (Intel Xeon).", "r²SCAN relaxations and responses to fields and strains, for 1 phase, in our DFT code (96 atoms): 890 s on 16 vCPUs (Intel Xeon).", "the phases relaxed again in PBEsol, in our DFT code, with steps from PET-MAD (96 atoms): 94 s on 8 vCPUs (Intel Xeon).", "PBEsol relaxations and responses to fields and strains, for 1 phase, in our DFT code (96 atoms): 483 s on 16 vCPUs (AMD EPYC).", "the phases relaxed again in LDA, in our DFT code, with steps from PET-MAD (96 atoms): 73 s on 8 vCPUs (Intel Xeon).", "LDA relaxations and responses to fields and strains, for 1 phase, in our DFT code (96 atoms): 651 s on 16 vCPUs (Intel Xeon).", "HSE06 relaxations and responses to fields and strains, for 1 phase, in our DFT code (96 atoms): 5,895 s on 16 vCPUs (Intel Xeon)."]}